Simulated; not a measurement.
{"formula": "AgPtO2", "space_group": "P2/m", "property": "lattice thermal conductivity", "of": {"temperature_K": 600}, "method": {"name": "the phonons' Boltzmann equation with three-phonon, four-phonon and isotope scattering, and wave-like tunnelling between branches, on forces from r²SCAN", "program": "The DFT code, phono3py 4.13 and FourPhonon 1.3, with our own scripts for the force constants", "known_error": "In our tests near 300 K, some in PBEsol, crystals that were too anharmonic for this method or had imaginary modes came out at 0.3 to 4 times the measured value."}, "notes": ["The crystal is taken as perfectly ordered, and any mixing of its elements on one kind of site, as in a solid solution, would usually lower the conductivity, and greatly if their masses differ widely.", "An element's sites are numbered in the order in which the structure lists them.", "Wavevectors q are in the reciprocal axes of the conventional cell.", "The values leave out spin–orbit coupling.", "The remaining notes are on the crystal's structure and ground state.", "r²SCAN puts Cu's and Ag's filled d levels too high, so such a compound's gap is typically 0.8 to 1.5 eV too narrow, and can close."], "caution": "Some of these results are doubtful; see the notes after them.", "structure": {"cell": {"a": 6.244, "b": 3.091, "c": 6.358, "beta": 117.71}, "sites": [["Ag", "1a", 0, 0, 0], ["Ag", "1c", 0, 0, 0.5], ["Pt", "1d", 0.5, 0, 0], ["Pt", "1h", 0.5, 0.5, 0.5], ["O", "2m", 0.2666, 0, 0.3667], ["O", "2n", 0.4119, 0.5, 0.769]], "relaxed_in": "r²SCAN", "starting_structure": "a calculated one from the Materials Project"}, "values": {"conductivity_W_per_m_K": null}, "ground_state": {"method": "r²SCAN", "program": "dft", "energy_above_hull_meV_per_atom": 23, "magnetic_order": "none"}, "notes_on_the_results": {"notes": ["The conductivity isn't settled, since at 600 K the calculated widths of its phonons are on average 8.7% of their frequencies, and we trust this perturbation theory only up to 8%. Without four-phonon scattering, whose calculated rates are unsure once they are so high, the mean width would be 2.5%. The fitted force constants give no imaginary phonon.", "The solution itself came to 4.21 W/(m K), as a mean over directions. That and the figures below may be far off, and count as no values. In our tests, crystals that were too anharmonic mostly came out at 0.4 to 0.9 times their measured conductivities, but CuI at 4 times. The force constants were fitted to the forces in 178 randomly displaced supercells, with Born charges found by perturbation theory with r²SCAN.", "By direction, the solution came to 1.64 W/(m K) along a, 8.04 along b and 3.29 along c, and its principal values are 1.29, 3.29 and 8.04. The lowest lies 3° from the normal to b and c.", "The heat capacity is 2.85 MJ/(m³ K). In displacements as large as classical thermal motion's, the cubic forces are 20% of the harmonic ones. The strongest bonds set that figure, which says little of a loosely held atom. Over all the modes, most of which carry little heat, the phonons' widths are on average 8.7% of their frequencies, and would be 2.5% without four-phonon scattering. Four-phonon collisions make 28% of the scattering of those that carry the heat.", "Half of the heat is carried by phonons below 152 cm⁻¹, and nine tenths below 298, in a spectrum that reaches 660. Half is carried by free paths of over 7.8 nm, in modes that hold 5.3% of the heat capacity. Half is carried by phonons that are faster than 2.5 km/s, and half by those that live longer than 3.0 ps. These medians follow whichever modes still carry the heat, so more scattering can raise them. Those figures are of the mean over directions. In the worst one, half of the heat is carried by modes that hold 2.5% of the heat capacity, and the carriers' velocities have a median component that way of 1.2 km/s, and their lifetimes a median of 2.1 ps. In the best, those are 3.3%, 2.6 km/s and 3.3 ps.", "By frequency, in steps of 50 cm⁻¹ from zero, the shares of the heat are 12, 8, 27, 24, 15, 4, 3, 2 and 1%, with 4% above 450. By branch, counted from the lowest at each wavevector, the first 6 carry 5, 6, 2, 1, 1 and 5%, and the other 18 together 81%.", "These are the 8 modes with the largest shares of the heat on this mesh of 1,377 wavevectors, each with its number of equivalent wavevectors, its frequency, speed and lifetime, and their joint share: branch 2 at q = (0, 0, 1/9), ×2, 14 cm⁻¹, 2.2 km/s, 160 ps, 2.0%; branch 1 at q = (1/9, 0, −1/9), ×2, 14 cm⁻¹, 2.2 km/s, 72 ps, 0.9%; branch 1 at q = (1/9, 0, 0), ×2, 8 cm⁻¹, 1.1 km/s, 140 ps, 0.5%; branch 8 at q = (1/9, 3/17, 0), ×4, 116 cm⁻¹, 5.2 km/s, 5.6 ps, 0.5%; branch 2 at q = (1/9, 0, −2/9), ×2, 26 cm⁻¹, 2.0 km/s, 58 ps, 0.5%; branch 1 at q = (0, 0, 1/9), ×2, 12 cm⁻¹, 1.9 km/s, 44 ps, 0.4%; branch 8 at q = (1/9, 3/17, −1/9), ×4, 118 cm⁻¹, 5.2 km/s, 4.9 ps, 0.4%; branch 1 at q = (0, 1/17, 0), ×2, 6 cm⁻¹, 1.1 km/s, 120 ps, 0.4%. The modes nearest Γ also stand for the longer waves that the mesh misses, so their shares, and those of the lowest frequencies, depend on the mesh. The four-phonon rates are sampled at random, so the lifetime and share of a mode that is scattered mostly that way can be far off.", "It would be 64% higher without four-phonon scattering, 1% higher with one isotope of each element, and 2% lower by relaxation times, which treat every collision as resisting the flow. The rise without four-phonon scattering is more than those collisions' share suggests, partly since it rests on modes with little other scattering, which are sampled coarsely. Tunnelling between modes gives 6% of it, or 0.23 W/(m K), which is left out of the shares of the heat above. Our own correction for the longest sound waves, which phono3py's mesh samples poorly, gives 3% of the conductivity. In grains of 100 nm, whose walls scatter every phonon, it is 3.75 W/(m K), or 89% as much. That includes 0.23 W/(m K) of tunnelling, which was calculated again with the walls' scattering added to the modes' widths. Of the heat in those grains, tunnelling aside, half is carried below 154 cm⁻¹ and nine tenths below 310, and the lowest three branches carry 8%. With tunnelling, the conductivity within such a grain is 1.45 W/(m K) along a, 7.32 along b and 2.78 along c. Tunnelling isn't calculated again for the mean values without four-phonon scattering and with one isotope of each element, but is held at 0.23 W/(m K).", "By the fitted force constants, the lowest optical mode at Γ is 40 cm⁻¹, with 82% of its kinetic energy on Ag (50% on Ag1 and 32% on Ag2) and 16% on Pt; and the lowest mode of the waves that double the cell, at q = (1/2, 0, 0), is 25 cm⁻¹, moving the atoms mostly along b, with 87% of its kinetic energy on Pt (46% on Pt1 and 41% on Pt2) and 13% on O. Under 40 cm⁻¹ the fit can be off by tens of cm⁻¹, and can hide a weak instability. A mode can be low because its atoms are heavy, so these shares needn't show which atom is held most loosely.", "At 600 K its phonons are strongly damped. Heat then also shifts their frequencies, which is left out, and can change the value by a third or more.", "A separate calculation of its harmonic spectrum, by frozen waves, found no imaginary mode at its own wavevectors.", "The remaining notes are on the crystal's structure and ground state.", "Learned potentials relaxed some other structures of this formula and put them higher, and DFT didn't calculate them, so one may still be lower."]}, "run_times": {"this_property": ["Drawing of randomly displaced supercells: 2 s on 4 vCPUs (AMD EPYC).", "r²SCAN single point, 156 runs: from 14 s (24 atoms, 18 k-points) to 60 s (40 atoms, 12 k-points) on 4 vCPUs (Intel Xeon), summing to 87 min.", "r²SCAN single point, 26 runs: from 5 s (24 atoms, 48 k-points) to 28 s (40 atoms, 24 k-points) on 16 vCPUs, summing to 5.9 min.", "r²SCAN DFPT permittivity and Born charges with their ground state (8 atoms, 200 k-points, further k-points of its own for the field's response): 45 s on 4 vCPUs (AMD EPYC 9R45).", "phono3py and FourPhonon, phonon Boltzmann transport with three-phonon scattering and randomly sampled four-phonon processes, after a fit of force constants to given forces (8 atoms, 1,377 three-phonon q-points): 7.2 min on 16 vCPUs (AMD EPYC).", "Together these used 9.3 vCPU-hours."]}}